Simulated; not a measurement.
{"material": "amorphous Zr₃₈Ta₃₆Si₂₆ oxide", "family": "amorphous high-κ oxides", "design": {"base": "Ta", "second": "Si", "second_percent": 26, "third": "Zr", "third_percent": 38, "fourth": null, "fourth_percent": 0, "nitrogen": 0}, "nominal_atomic_percent": {"O": 68.55, "Si": 8.18, "Ta": 11.32, "Zr": 11.95}, "method": "One cell of this glass, which learned potentials quenched from the melt and DFT then relaxed. One cell's values scatter about the glass's. Springs kept the hot anions from pairing. So fast a quench leaves more disorder than a real glass has, and the composition may really crystallise or unmix. VASP then calculated the cells in r²SCAN+rVV10 at one k-point, without spin. A cell counts as relaxed if no force is over 0.15 eV/Å. A learned potential proposes how the ions follow a strain or a field, and directions in which it slides are pinned. That can leave one cell's modulus a fifth too high. The moduli are Voigt's averages, an upper bound. Neighbours are counted within 1.32 times the cation's usual distance to its three nearest anions, and their means are over the cations. The mean bond length averages each kind of bond's median. The formation energy is from the elements' crystals and molecules, whose runs had their own cutoff and k-meshes, with no correction. The electrons' responses are plain r²SCAN's. The spectrum is of independent electrons on a finer mesh, with the empty bands raised by HSE06's shift. Tauc's line is fitted where α is 30,000 to 200,000 per cm, and no gap is given where it ends well below the cells' lowest transitions. The index is at 633 nm, from ε∞ in a finite field, with that spectrum's dispersion.", "check_against_measurements": {"summary": "Against measurements on dense films and bulk glasses of oxides and oxynitrides, this method's mean error, and its root-mean-square error in a change, were: density 1% low and 5% (45 cases); Young's modulus 18% low and 21% (29 cases); index 1% high and 3% (34 cases); dielectric constant κ 3% low and 37% (76 cases); Tauc gap 13% low and 23% (31 cases, and 1 with no value). Over amorphous materials of all sorts, they were 1% high and 2% for 50 bond lengths, and 1% high and 13% for 53 coordination numbers. No formation energy or thermal conductivity was compared.", "properties": {"density": {"bar": "met", "least_change_taken_as_resolved": "12%"}, "Young's modulus": {"bar": "missed, with an error in a change of 21% (23% among films), against a bar of 11% and 64% for predicting no change", "least_change_taken_as_resolved": "26%"}, "refractive index": {"bar": "missed, with an error in a change of 4.1% among films, against a bar of 3.5% and 19% for predicting no change", "least_change_taken_as_resolved": "7%"}, "dielectric constant κ": {"bar": "missed, with an error in a change of 37% (45% among films), against a bar of 15% and 90% for predicting no change", "least_change_taken_as_resolved": "57%"}, "Tauc gap": {"bar": "missed, with an error in a change of 23%, against a bar of 9% and 39% for predicting no change", "least_change_taken_as_resolved": "26%"}, "mean bond length": {"bar": "missed, with an error in a change of 2.7% among films, against a bar of 2% and 22% for predicting no change", "least_change_taken_as_resolved": "4%"}, "mean coordination number": {"bar": "missed, with an error in a change of 13% (15% among films), against a bar of 10% and 69% for predicting no change", "least_change_taken_as_resolved": "17%"}}}, "known_limit": "In the comparison with measurements, five of nine films with much La or Zr had a calculated κ of 1.6 to 1.8 times the measured one, though two of LaLuO₃ had a third too little. So a rise in κ that comes from adding either may not be real.", "atoms_in_the_cell": {"O": 67, "Si": 9, "Ta": 10, "Zr": 12}, "density_g_per_cm3": 5.542, "youngs_modulus_gpa": 96.57, "mean_coordination": 5.258, "mean_bond_length_angstrom": 1.949, "formation_energy_ev_per_atom": -3.217, "bulk_modulus_gpa": 71.051, "shear_modulus_gpa": 37.916, "failures": [], "structure_from_the_learned_potential": {"cubic_cell_side_angstrom": 10.836, "positions_angstrom": {"O": [[4.531, 4.39, 2.863], [4.61, 3.952, 10.608], [8.503, 1.693, 2.889], [10.194, 6.663, 2.083], [6.528, 9.501, 3.377], [2.088, 4.178, 6.944], [8.083, 2.707, 5.122], [9.923, 5.758, 6.883], [3.118, 7.747, 4.29], [0.337, 4.334, 0.881], [0.935, 0.459, 3.551], [3.915, 10.092, 4.772], [9.605, 8.327, 6.317], [6.833, 5.28, 5.949], [9.286, 1.202, 9.239], [1.4, 1.634, 8.173], [1.533, 5.166, 4.499], [1.257, 6.28, 10.102], [3.831, 3.175, 5.118], [7.854, 6.753, 3.651], [8.256, 9.812, 9.428], [7.256, 4.275, 2.563], [10.309, 0.432, 1.448], [5.286, 5.672, 8.618], [8.481, 0.107, 5.124], [3.242, 8.414, 9.902], [10.716, 2.529, 5.747], [3.997, 1.217, 3.035], [9.464, 9.005, 3.12], [7.748, 7.162, 7.904], [4.547, 3.263, 7.59], [7.99, 5.915, 0.035], [4.036, 8.958, 2.324], [0.972, 8.664, 1.869], [3.289, 1.603, 10.078], [5.657, 2.032, 1.439], [6.222, 2.074, 9.631], [4.149, 5.525, 6.053], [0.839, 8.815, 4.717], [2.342, 5.674, 2.154], [7.488, 4.233, 8.927], [8.516, 3.373, 0.358], [5.94, 1.116, 5.293], [7.845, 0.678, 0.36], [10.021, 4.687, 9.458], [2.64, 2.813, 1.454], [9.878, 4.789, 4.313], [0.709, 1.612, 10.656], [9.455, 8.767, 0.527], [6.774, 7.983, 1.034], [5.281, 6.78, 3.482], [5.852, 8.275, 9.549], [0.2, 2.809, 2.94], [1.175, 7.953, 7.291], [1.759, 3.788, 9.636], [5.86, 10.552, 8.235], [4.833, 10.398, 0.168], [2.865, 10.302, 7.984], [7.626, 1.401, 7.286], [6.332, 8.208, 5.537], [2.567, 1.074, 5.933], [0.467, 9.861, 9.748], [4.762, 6.231, 0.945], [9.908, 7.563, 8.959], [0.494, 10.441, 6.718], [4.407, 8.14, 7.194], [2.419, 0.146, 1.518]], "Si": [[9.343, 7.119, 7.504], [0.622, 4.809, 10.219], [3.612, 4.026, 6.493], [7.494, 1.317, 5.697], [10.227, 8.267, 1.897], [1.829, 2.17, 9.615], [8.54, 4.564, 10.104], [0.383, 8.882, 6.223], [1.822, 0.434, 7.197]], "Ta": [[4.074, 1.052, 0.917], [3.631, 4.535, 1.331], [5.019, 8.652, 4.124], [5.594, 3.869, 9.046], [1.034, 1.511, 1.786], [4.123, 1.27, 4.822], [4.446, 9.339, 8.535], [7.359, 0.728, 9.011], [9.839, 10.756, 10.492], [7.541, 2.184, 1.439]], "Zr": [[7.915, 4.66, 4.46], [2.1, 9.458, 3.273], [0.345, 4.436, 5.999], [6.717, 6.198, 2.043], [0.344, 5.07, 2.712], [1.216, 8.081, 9.27], [4.742, 8.239, 0.557], [7.882, 7.918, 10.064], [10.063, 1.449, 4.284], [5.903, 6.649, 7.001], [8.073, 8.8, 4.442], [3.46, 5.835, 4.104]]}}, "structure_relaxed_by_dft": {"cubic_cell_side_angstrom": 10.821, "positions_angstrom": {"O": [[4.521, 4.377, 2.814], [4.663, 3.915, 10.622], [8.483, 1.642, 2.886], [10.183, 6.648, 2.087], [6.506, 9.483, 3.389], [2.083, 4.164, 6.966], [8.09, 2.704, 5.094], [9.903, 5.743, 6.894], [3.126, 7.723, 4.282], [0.351, 4.294, 0.903], [0.965, 0.465, 3.529], [3.917, 10.089, 4.773], [9.599, 8.311, 6.316], [6.814, 5.289, 5.964], [9.306, 1.214, 9.201], [1.364, 1.653, 8.151], [1.528, 5.131, 4.518], [1.278, 6.276, 10.143], [3.805, 3.209, 5.081], [7.83, 6.722, 3.621], [8.269, 9.805, 9.396], [7.252, 4.241, 2.55], [10.299, 0.443, 1.458], [5.249, 5.64, 8.636], [8.439, 0.103, 5.152], [3.251, 8.396, 9.872], [10.702, 2.489, 5.749], [3.9, 1.215, 3.011], [9.464, 9.001, 3.13], [7.744, 7.151, 7.92], [4.546, 3.229, 7.562], [7.972, 5.9, 0.034], [4.049, 8.977, 2.331], [0.978, 8.657, 1.857], [3.287, 1.612, 10.018], [5.651, 1.946, 1.486], [6.219, 2.061, 9.668], [4.139, 5.529, 6.061], [0.858, 8.81, 4.704], [2.322, 5.667, 2.176], [7.494, 4.223, 8.889], [8.507, 3.353, 0.345], [5.916, 1.152, 5.265], [7.854, 0.67, 0.346], [10.021, 4.694, 9.458], [2.644, 2.795, 1.405], [9.859, 4.787, 4.342], [0.698, 1.617, 10.639], [9.453, 8.763, 0.531], [6.761, 7.972, 1.029], [5.265, 6.757, 3.47], [5.852, 8.265, 9.514], [0.189, 2.799, 2.971], [1.191, 7.947, 7.286], [1.777, 3.8, 9.639], [5.877, 10.553, 8.214], [4.8, 10.384, 0.075], [2.856, 10.316, 7.966], [7.587, 1.466, 7.286], [6.349, 8.166, 5.53], [2.541, 1.101, 5.915], [0.495, 9.857, 9.731], [4.713, 6.243, 0.927], [9.913, 7.561, 8.961], [0.476, 10.433, 6.695], [4.419, 8.168, 7.165], [2.397, 0.129, 1.446]], "Si": [[9.338, 7.11, 7.509], [0.63, 4.807, 10.232], [3.605, 4.024, 6.489], [7.467, 1.34, 5.697], [10.219, 8.256, 1.902], [1.819, 2.177, 9.59], [8.532, 4.553, 10.086], [0.391, 8.865, 6.21], [1.798, 0.452, 7.181]], "Ta": [[4.044, 1.052, 0.889], [3.611, 4.563, 1.281], [5.0, 8.611, 4.158], [5.606, 3.831, 9.019], [1.044, 1.538, 1.782], [4.088, 1.281, 4.799], [4.445, 9.367, 8.527], [7.377, 0.736, 9.009], [9.853, 10.76, 10.48], [7.524, 2.18, 1.454]], "Zr": [[7.893, 4.662, 4.468], [2.115, 9.462, 3.25], [0.334, 4.4, 6.029], [6.709, 6.174, 2.028], [0.332, 5.049, 2.743], [1.231, 8.068, 9.271], [4.744, 8.261, 0.552], [7.883, 7.919, 10.051], [10.059, 1.407, 4.287], [5.881, 6.648, 7.042], [8.055, 8.819, 4.445], [3.452, 5.789, 4.092]]}}, "run_times": ["melt and quench on the learned potential PET-MAD-S 1.6 (with VASP's single points, to correct its pressure), 6 runs (98 to 102 atoms): 5,065 to 6,998 s each on 4 vCPUs (AMD EPYC, Intel Xeon).", "r²SCAN+rVV10 relaxation in VASP, 6 runs (98 to 102 atoms): 529 to 1,727 s each on 16 vCPUs (AMD EPYC).", "r²SCAN response to a field in VASP, 4 runs (98 to 102 atoms): 1,824 to 3,160 s each on 16 vCPUs (AMD EPYC).", "r²SCAN response to a field in VASP (again, by damped steps, as the Born charges had missed their sum rule) (102 atoms): 3,031 s on 16 vCPUs (AMD EPYC).", "r²SCAN+rVV10 force constants in VASP, 4 runs (98 to 102 atoms): 533 to 814 s each on 16 vCPUs (AMD EPYC).", "r²SCAN+rVV10 elastic constants in VASP, 5 runs (98 to 102 atoms): 1,191 to 1,843 s each on 16 vCPUs (AMD EPYC).", "HSE06 levels in VASP, 4 runs (98 to 102 atoms): 253 to 538 s each on 16 vCPUs (AMD EPYC).", "r²SCAN optical spectrum in VASP, 4 runs (98 to 102 atoms): 941 to 1,057 s each on 16 vCPUs (AMD EPYC).", "r²SCAN+rVV10 elastic constants in VASP, with no result: 1,078 s on 16 vCPUs (AMD EPYC)."]}